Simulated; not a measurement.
{"formula": "Bi4MnSe7", "space_group": "C2/m", "property": "phonon spectrum", "method": {"name": "harmonic phonons by finite displacements in r²SCAN+rVV10", "program": "Our DFT code for the forces and phonopy 4.13 for the interpolation, with our own scripts for the force constants and sums", "known_error": "In our tests of r²SCAN, 11 of 136 crystals with a measured structure had an imaginary mode, and in 7 crystals whose lowest mode was at 20i to 73i cm⁻¹, VASP's lay within 9 cm⁻¹ of it."}, "notes": ["The force constants are from frozen waves at 6 distinct wavevectors, on a superlattice that is at least 8 Å across.", "The LO–TO splitting is from Born charges and ε∞ found by perturbation theory in our DFT code with PBEsol+U, on the crystal as relaxed in PBEsol+U, with a U of 3.9 eV on Mn, so the longitudinal modes and the highest frequency are less sure than the rest.", "The optical frequencies at Γ are without the shift of the longitudinal modes.", "The zone's boundary is listed only where a wave doubles the cell.", "The dispersion's lines are in the reciprocal axes of the conventional cell, and run from Γ up to the wave that doubles the primitive cell. A point with * is interpolated, which is least sure for the lowest branches, and can make a real mode imaginary. At ζ = 0 the longitudinal modes have their shift for that direction. On a superlattice under 10 Å across, a low mode with * can be off by half or more, as one was in our test of HfVGe.", "A negative frequency is an imaginary one.", "Wavevectors q are in the reciprocal axes of the conventional cell.", "The vibrations are calculated without spin–orbit coupling, which can shift them with such heavy atoms.", "The remaining notes are on the crystal's structure and ground state.", "A non-collinear magnetic order, of which none was calculated, may be lower.", "The ground state's band edges weren't searched for again with spin–orbit coupling, so its gap with that may be too wide. The ground state's two gaps alone don't show whether spin–orbit coupling has inverted the bands.", "Without spin–orbit coupling, the gap in r²SCAN+rVV10 of a compound of Pb, Bi or Po can be far wider than the real one, as it is in PbTe and Bi₂Te₃.", "With spin–orbit coupling a gap in r²SCAN+rVV10 is usually too narrow, unless the bands are inverted, so it needn't be nearer the real one than the gap without.", "r²SCAN+rVV10 can choose the wrong magnetic order, or give one to a crystal that really has none."], "caution": "Some of these results are doubtful; see the notes after them.", "values": {"has_imaginary_modes": true, "most_imaginary_frequency_cm-1": -19, "most_imaginary_at": "q = (1, 0, 0)", "highest_frequency_cm-1": 229, "optical_frequencies_at_gamma_cm-1": [-5, 20, 32, 35, 45, 49, 61, 63, 66, 69, 73, 80, 82, 101, 102, 104, 112, 116, 121, 127, 134, 135, 138, 143, 153, 156, 162, 163, 171, 172, 178, 187, 223], "highest_longitudinal_frequency_at_gamma_cm-1": 229, "frequencies_at_zone_boundary_cm-1": {"q = (1, 0, 0)": [-19, 26, 29, 31, 34, 42, 42, 43, 51, 53, 68, 69, 69, 80, 80, 82, 98, 112, 116, 117, 120, 123, 129, 133, 136, 138, 149, 153, 154, 165, 170, 173, 176, 186, 188, 224], "q = (1, 0, 1/2)": [-13, 27, 30, 31, 31, 37, 38, 42, 52, 55, 63, 69, 76, 77, 79, 85, 100, 111, 115, 118, 120, 125, 125, 133, 136, 139, 147, 154, 159, 164, 166, 175, 177, 180, 192, 225], "q = (0, 0, 1/2)": [9, 14, 16, 22, 30, 32, 35, 35, 57, 62, 63, 65, 69, 71, 82, 86, 99, 104, 106, 107, 115, 120, 125, 135, 138, 138, 153, 157, 159, 164, 166, 171, 176, 182, 188, 229], "q = (1/2, 1/2, 1/2)": [10, 37, 41, 42, 46, 48, 49, 55, 58, 63, 73, 76, 83, 88, 94, 96, 99, 106, 111, 112, 118, 124, 133, 136, 138, 144, 147, 151, 153, 154, 155, 163, 166, 175, 176, 221], "q = (1/2, 1/2, 0)": [11, 39, 40, 44, 46, 47, 48, 55, 58, 62, 75, 76, 82, 90, 92, 97, 98, 107, 112, 114, 118, 126, 134, 137, 137, 143, 147, 150, 151, 153, 157, 159, 169, 175, 177, 220]}, "dispersion_cm-1": {"(ζ, 0, 0)": {"ζ = 0": [0, 0, 0, 10, 20, 32, 36, 49, 54, 61, 63, 66, 69, 73, 82, 86, 101, 104, 111, 116, 121, 127, 134, 135, 138, 142, 151, 153, 156, 162, 165, 172, 178, 179, 188, 223], "ζ = 1/2*": [-7, 19, 25, 26, 33, 38, 39, 42, 54, 55, 60, 68, 69, 80, 85, 89, 96, 107, 111, 113, 118, 123, 129, 135, 136, 147, 148, 154, 157, 162, 169, 173, 176, 183, 189, 223], "ζ = 1": [-19, 26, 29, 31, 34, 42, 42, 43, 51, 53, 68, 69, 69, 80, 80, 82, 98, 112, 116, 117, 120, 123, 129, 133, 136, 138, 149, 153, 154, 165, 170, 173, 176, 186, 188, 224]}, "(0, ζ, 0)": {"ζ = 0": [-4, 0, 0, 0, 22, 32, 35, 45, 49, 63, 66, 69, 73, 77, 80, 101, 102, 104, 111, 116, 121, 127, 134, 135, 136, 143, 149, 156, 162, 163, 167, 171, 172, 178, 187, 223], "ζ = 1/2*": [13, 40, 41, 43, 44, 46, 51, 57, 58, 65, 73, 74, 78, 91, 93, 97, 105, 109, 112, 115, 122, 122, 126, 128, 140, 144, 144, 153, 154, 154, 155, 160, 172, 175, 177, 220], "ζ = 1": [-19, 26, 29, 31, 34, 42, 42, 43, 51, 53, 68, 69, 69, 80, 80, 82, 98, 112, 116, 117, 120, 123, 129, 133, 136, 138, 149, 153, 154, 165, 170, 173, 176, 186, 188, 224]}, "(0, 0, ζ)": {"ζ = 0": [-3, 0, 0, 0, 20, 32, 42, 45, 49, 61, 63, 66, 69, 73, 82, 85, 101, 103, 104, 112, 116, 121, 127, 134, 135, 138, 153, 156, 162, 163, 168, 172, 174, 178, 187, 228], "ζ = 1/4*": [5, 8, 13, 19, 20, 32, 37, 43, 54, 62, 63, 66, 69, 72, 81, 86, 100, 103, 104, 110, 115, 121, 126, 135, 136, 138, 153, 156, 160, 164, 167, 171, 176, 180, 188, 229], "ζ = 1/2": [9, 14, 16, 22, 30, 32, 35, 35, 57, 62, 63, 65, 69, 71, 82, 86, 99, 104, 106, 107, 115, 120, 125, 135, 138, 138, 153, 157, 159, 164, 166, 171, 176, 182, 188, 229]}}, "density_of_states": {"bin_width_cm-1": 20, "percent_of_modes": [3, 8, 13, 10, 9, 13, 13, 14, 12, 2, 0, 3], "percent_imaginary": 0.6}, "mean_frequency_cm-1": null, "zero_point_energy_meV_per_atom": null, "vibrational_entropy_J_per_K_mol_atoms": null, "isochoric_heat_capacity_J_per_K_mol_atoms": null}, "structure": {"cell": {"a": 13.381, "b": 4.106, "c": 12.397, "beta": 104.91}, "sites": [["Bi", "4i", 0.1221, 0, 0.4275], ["Bi", "4i", 0.3204, 0, 0.1604], ["Mn", "2a", 0, 0, 0], ["Se", "2d", 0, 0.5, 0.5], ["Se", "4i", 0.028, 0, 0.8014], ["Se", "4i", 0.258, 0, 0.6464], ["Se", "4i", 0.3519, 0, 0.9497]], "relaxed_in": "r²SCAN+rVV10", "starting_structure": "a calculated one, made by putting other elements into a structure from the Materials Project or the Crystallography Open Database and relaxing it with the learned potential PET-OMat"}, "ground_state": {"method": "r²SCAN+rVV10", "program": "our DFT code", "energy_above_hull_meV_per_atom": 11, "magnetic_order": "antiferromagnetic"}, "notes_on_the_results": {"notes": ["There are imaginary modes at 3 of the 6 wavevectors that were calculated. The lowest calculated mode is 19i cm⁻¹ at the zone-boundary point q = (1, 0, 0). It has 85% of its kinetic energy on Se and 12% on Bi. Se moves furthest. So the crystal would probably distort at 0 K, unless zero-point motion prevents it. Heat can make such a structure stable, which harmonic phonons can't show.", "The sums over the modes don't count as values, since they need every mode to be real. With every imaginary mode, which is 0.6% of all, taken as a real one of the same size, the sums over the zone give a mean frequency of 106 cm⁻¹, a zero-point energy of 19.8 meV per atom, and at 298 K an entropy of 46.2 and a heat capacity of 24.3 J/(K·mol of atoms). The lowest gap in the spectrum runs from 192 to 220 cm⁻¹.", "The forces are those of its calculated antiferromagnetic order at 0 K."]}, "run_times": {"this_property": ["Our DFT code, r²SCAN+rVV10 single point, 106 runs (spin-polarised): from 51 s (24 atoms, 100 k-points) to 6.4 min (48 atoms, 50 k-points) on 16 vCPUs (AMD EPYC), summing to 5.9 h.", "Our DFT code, PBEsol+U single point (24 atoms, 18 k-points, spin-polarised): 30 s on 4 vCPUs (AMD EPYC).", "Our DFT code, PBEsol+U single point, 2 runs (24 atoms, spin-polarised): 21 s (60 k-points) and 31 s (96 k-points) on 16 vCPUs (AMD EPYC).", "Our DFT code, PBEsol+U relaxation (24 atoms, 36 k-points, spin-polarised, 8 steps): 44 s on 16 vCPUs (AMD EPYC).", "Our DFT code, PBEsol+U single point with band energies, 2 runs (24 atoms, 60 k-points, spin-polarised): 29 s (bands at 14 k-points) and 47 s (bands at 82 k-points) on 16 vCPUs (AMD EPYC).", "Our DFT code, PBEsol+U DFPT permittivity and Born charges with their ground state (24 atoms, 42 k-points, 120-point k-mesh for the density and further k-points of its own for the field's response, spin-polarised): 11 min on 32 vCPUs (Intel Xeon).", "phonopy, phonon spectrum and thermal properties from given force constants (12 atoms): 5 s on 4 vCPUs (AMD EPYC).", "phonopy, phonon density of states from given force constants (12 atoms): 3 s on 4 vCPUs (AMD EPYC).", "phonopy, phonon dispersion from given force constants (12 atoms): 2 s on 4 vCPUs (AMD EPYC).", "Together these used 100 vCPU-hours."]}}